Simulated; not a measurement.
{"formula": "BaS", "space_group": "Fm-3m", "property": "point defect", "of": {"defect": "K on Ba's site"}, "method": {"name": "r²SCAN+rVV10 supercell at one k-point, searched from several starting structures in PBEsol, corrected for its size, and set against HSE06's band edges", "program": "VASP 6.6.1, with our DFT code for the band edges and the permittivity, and pydefect 0.10.1 for the correction", "known_error": "Twenty-four acceptors' levels were 0.26 eV from measured ones on average, and mostly too deep, and localised holes were up to 0.8 eV too deep; formation energies were 0.5 eV off for Schottky and Frenkel pairs, nearly all in halides, and a like calculation of neutral oxygen vacancies was 0.8 eV off."}, "notes": ["Charges from +3 to −1 were calculated, in a supercell of 54 atoms whose images lie 13.6 Å apart. There, at one mean-value k-point, away from Γ, VASP relaxed 15 defect structures with PBEsol, and then, with r²SCAN+rVV10, the best at each charge that the defect held. A relaxation stops, often at its first step in the second functional, once it is predicted to gain under 4 meV more in the first or 8 meV in the second, and that gain is counted. One that runs out of steps may have up to 50 meV left. The size correction (after Kumagai and Oba) uses a static permittivity of 12.7.", "The remaining notes are on the crystal's structure and ground state.", "The gap in r²SCAN+rVV10 is typically 20 to 30% too narrow, by our tests."], "caution": "Some of these results are doubtful; see the notes after them.", "structure": {"cell": {"a": 6.392}, "sites": [["Ba", "4a", 0, 0, 0], ["S", "4b", 0.5, 0.5, 0.5]], "relaxed_in": "r²SCAN+rVV10", "starting_structure": "a measured one from the Crystallography Open Database"}, "values": {"host_band_gap_eV": 3.12, "stable_charges": [0, -1], "further_charges_may_be_stable": true, "transition_levels": [{"charges": "0/-1", "above_valence_band_eV": 0.48, "below_conduction_band_eV": 2.64, "kind": "hole localised at the defect"}], "formation_energy_with_fermi_level_at_valence_band_top_eV": {"+1": 1.24, "0": 1.11, "-1": 1.59}, "formation_energy_with_fermi_level_in_mid_gap_eV": 0.03, "growth_for_these_energies": {"favours_the_defect": "most", "chemical_potentials_from_elements_at_0_K_eV": {"K": -1.58, "Ba": -4.24}, "in_equilibrium_with": ["solid K₂S₂ from the Materials Project"]}, "unpaired_electrons": {"0": 1, "-1": 0}, "capture_of_a_carrier": {"charge_before": 0, "captures": "electron", "zero_phonon_line_eV": 2.64, "relaxation_energy_eV": 0.45, "mean_phonon_energy_meV": 20, "huang_rhys_factor": 22.3, "classical_barrier_to_nonradiative_capture_eV": 2.66, "emission_peak_if_radiative_eV": 2.19, "emission_width_at_300_K_eV": 0.37}}, "ground_state": {"method": "r²SCAN+rVV10", "program": "our DFT code", "energy_above_hull_meV_per_atom": 0, "magnetic_order": "none"}, "notes_on_the_results": {"notes": ["Aligned by the mean electrostatic potential, HSE06's valence-band top lies 0.40 eV below r²SCAN+rVV10's, and its conduction-band bottom 0.31 eV above r²SCAN+rVV10's, whose gap is 2.41 eV with the supercell's settings. Unless it is said below, a deep level stays put while those edges move, so its depth changes by that edge's shift.", "At the level (0/−1) the hole is localised on a single S (one with 5 Ba and 1 K neighbours). Its energy is taken from the orbital that it empties, in the distorted cell with that orbital filled, since r²SCAN would spread it out, and moves with the valence-band top from r²SCAN to HSE06. It isn't known whether the defect can turn positive, since no starting structure put a second hole into the first one's distortion.", "At a charge of −1, it has 6 S at 3.26 Å, where Ba had 6 S at 3.20 Å. At a charge of 0 the defect has the localised hole. 65% of its orbital is on one S, with 8% on another S, 6.3 Å away. The first S's 5 bonds to Ba, of 3.12 to 3.17 Å, lengthen by between 0.05 and 0.10 Å, and its bond to K, of 3.26 Å, lengthens by 0.11 Å.", "At a charge of +1 it or the atoms near it can rearrange, but the best such structure that was found misses being stable by 0.13 eV where it comes nearest: it has 6 S at 2.97 to 3.32 Å, where Ba had 6 S at 3.20 Å, and lies 0.6 Å off the site, and 2 S atoms have moved 1.2 Å towards the defect's site, and two S have formed a bond of 2.14 Å.", "At a charge of 0 the defect can capture an electron from the conduction-band bottom, which frees 2.64 eV. The atoms then move, by 2.8 amu^½ Å in mass-weighted distance, and give 0.45 eV to phonons, so the emission peaks at 2.19 eV. Of that relaxation, 0.23 eV is the correction for the cell's size, mostly for the ions' polarisation beyond it. The motion and its forces are only those within the cell. By the forces that set off that motion, the phonons' mean energy is 20 meV, and so the Huang–Rhys factor is 22. That makes the band 0.22 eV wide at half its height in the cold, and 0.37 eV at 300 K. The two states' parabolas cross 2.7 eV up, which is the classical barrier to capture without light. Any error in HSE06's gap passes into these energies. Stiff modes rule the phonons' mean energy, so the Huang–Rhys factor is a lower bound. In our tests in GaN, this method's emission peaks were 0.15 to 0.9 eV too low.", "With the Fermi level less than 1.53 eV below the conduction-band bottom its energy is below zero, so it would form until it had pushed the Fermi level back.", "Only the nearest neighbours are listed, so longer bonds may be left out. HSE06 often makes so wide a gap too narrow, by a few tenths of an eV or, in the widest, by over 2 eV, so levels may lie further from one edge or both than is given, and one just inside the true gap may be missed. The edges' error also passes into the formation energies of charged states, and of those with a shallow or localised carrier."]}, "run_times": {"this_property": ["Our DFT code, r²SCAN single point, 2 runs (2 atoms): 4 s (5×5×5 k-mesh) and 4 s (8×8×8 k-mesh) on 4 vCPUs (AMD EPYC).", "Our DFT code, r²SCAN single point with band energies, 3 runs (2 atoms, 5×5×5 k-mesh): from 3 s (bands at 6 k-points) to 5 s (bands at 47 k-points) on 4 vCPUs (AMD EPYC), summing to 12 s.", "Our DFT code, HSE06 single point with band energies (2 atoms, 5×5×5 k-mesh, bands at 2 k-points): 10 s on 16 vCPUs (Intel Xeon).", "Our DFT code, r²SCAN single point with band energies (2 atoms, 7×7×7 k-mesh, bands at 4 k-points): 4 s on 4 vCPUs (Intel Xeon).", "Our DFT code, r²SCAN DFPT Γ-point phonons, permittivity and Born charges with their ground state (2 atoms, 6×6×6 k-mesh, further k-points of its own for the field's response): 11 s on 4 vCPUs (Intel Xeon).", "pydefect, finite-size charge corrections, 17 runs: 1 to 2 s each on 4 vCPUs (AMD EPYC), summing to 30 s.", "Its runs, timed or not, include those on the perfect crystal, and any on an element, but not those behind its hull of competing phases."]}}